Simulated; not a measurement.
{"material": "amorphous SiO₂/largely crystalline HfO₂ with an oxide layer of 50% Gd and 50% Ta", "family": "dipole layers between amorphous silica and largely crystalline hafnia", "design": {"dopant": "Gd", "codopant": "Ta", "share": 50}, "added_cations_1e14_per_cm2": {"Gd": 3.63, "Ta": 3.63}, "method": "Learned potentials made this structure. NEP89 quenched the two films, and PET-MAD relaxed them, and then, with every mass set to 25 u, melted the middle of the stack at 5000 K, held it at 3200 K for 4.5 ps, cooled it to 1400 K in 9 ps and then to 100 K, and relaxed it. r²SCAN in VASP at 420 eV (PAW, Γ point, dipole correction) then relaxed it for up to 12 steps, towards 0.12 eV/Å. Atoms tagged 0 stayed where the potentials put them, and those tagged 2 moved as one body. A threshold shift is the vacuum step of a blank, which is the same stack with a layer of HfO₂, less this stack's. The learned potential is poor for open 4f shells, so it melted Y in place of Gd, and only the DFT relaxation tells the two apart. There Gd is trivalent, with its 4f electrons held in the core, so their levels are left out of the gap. Our DFT code has no PAW file of Eu, Gd or Yb with 4f in the core, so VASP calculated these cells. The undoped ones are our DFT code's.", "check_against_measurements": "This method missed its check: for six elements, differences between mean shifts were 0.32 V off, where 0.25 was allowed and predicting no change gives 0.44. That supports a large change's direction, and not its size. The other quantities are unchecked. Measured with Gd alone, in other stacks: about −0.35 V from a cap of unknown dose, though +0.11 V without the gate's silicon overlayer (Caraveo-Frescas et al., Applied Physics Letters, 2012).", "limits": "There is no silicon channel, gate metal or fixed charge, and the layer was put at the interface by hand. The potentials have no explicit long-range electrostatics. PET-MAD's energies favour large dipoles more than r²SCAN's do, so it probably exaggerates differences between layers. The slab's free faces can set its gap. The melt's height is fixed by an assumed volume for each oxide, which the added thickness mostly repeats.", "note": "This is one small glass. Its step scatters from glass to glass by 0.6 to 1.2 V, depending on the layer, so only the mean of many is a prediction. A state's shares are of its weight inside VASP's PAW spheres, and another division would give other shares.", "zero_of_the_shifts": "The blank only adds HfO₂ to HfO₂, which should shift nothing, yet its vacuum step lies 0.26 ± 0.05 V from that of the stack with no layer, for an unknown cause. So the zero of these shifts is unsure by about that much, and those from the blank were mostly more negative than the measured ones. This layer's mean shift is negative from the blank and positive from the stack with no layer, so the calculation doesn't show which way it moves a threshold.", "threshold_shift_of_all_cells_V": {"mean": -0.164, "standard_error": 0.07, "cells": 128, "mean_from_the_stack_with_no_layer": 0.1}, "r2SCAN": {"vacuum_step_hafnia_less_silica_eV": -2.545, "slab_gap_eV": 3.437, "highest_filled_state_shares": {"O": 0.96, "Si": 0.01, "Hf": 0.0, "Gd": 0.03, "Ta": 0.01}, "lowest_empty_state_shares": {"O": 0.13, "Si": 0.0, "Hf": 0.21, "Gd": 0.01, "Ta": 0.65}, "threshold_shift_V": 1.207, "largest_force_left_eV_per_angstrom": 0.185, "dopants": {"Gd": {"effective_coordination_number": 5.01, "oxygen_bond_angstrom": 2.291, "share_of_its_oxygens_on_Si": 0.48, "share_of_its_oxygens_on_Hf": 0.48}, "Ta": {"effective_coordination_number": 4.57, "oxygen_bond_angstrom": 1.923, "share_of_its_oxygens_on_Si": 0.21, "share_of_its_oxygens_on_Hf": 0.58}}, "Si_O_Si_bridges": 42, "oxygens_on_one_Si": 12, "O_O_bonds": 0}, "structure_from_the_learned_potentials": {"cell_angstrom": [10.5, 10.5, 30.0], "elements": "O Si O O O O Si O O O Si O O O Si O O Si O Si O Si O O O Si O Si Si O Si Si O O O O Si O O O O O Si O O O O O Si Si Si Si O O O O O O O O Si O O Si Si Si O O Si O Si O Hf O O O Hf Hf Hf O O O Hf Hf O O O Hf Hf O O Hf O O O O Hf O O Hf Hf Hf O O O O O O Hf O Hf O O O O O Hf O Hf Hf O Hf O Hf O O O O O O Hf O Hf O O O O O Hf Hf O O O O O O Gd O O Gd O O O Ta Ta O O O Gd Gd O Ta Ta O O O O O", "tags": "101011110110010110111010100010111101110000100001001010100100000101101100222222211122122112121111122112221122211121212121212121212211221212111211111111111111111111111111", "positions_angstrom": [[4.842, 0.801, 13.121], [9.276, 6.598, 8.967], [1.587, 9.282, 10.66], [2.996, 5.014, 5.25], [5.957, 2.219, 11.043], [7.536, 9.076, 11.962], [8.605, 4.716, 11.175], [10.132, 10.04, 12.219], [1.563, 6.036, 6.981], [8.446, 6.11, 10.28], [0.919, 0.099, 11.394], [9.256, 2.443, 7.535], [2.486, 1.594, 8.975], [10.061, 4.911, 11.785], [8.118, 1.306, 7.424], [8.203, 1.014, 11.373], [3.701, 7.412, 10.239], [5.619, 5.34, 8.521], [3.928, 9.364, 11.79], [3.178, 8.935, 10.416], [4.304, 0.696, 18.976], [3.418, 9.474, 7.504], [3.099, 9.893, 14.356], [8.483, 7.932, 8.449], [3.239, 6.964, 15.772], [4.455, 5.193, 5.953], [5.246, 6.572, 5.591], [1.819, 4.564, 6.318], [3.462, 10.434, 12.899], [4.248, 5.209, 7.611], [1.642, 7.185, 16.059], [1.438, 2.55, 9.816], [3.511, 5.602, 12.021], [8.281, 3.385, 10.249], [0.328, 7.123, 8.914], [5.824, 7.028, 11.979], [8.505, 10.315, 12.415], [2.159, 3.491, 10.911], [0.644, 3.569, 8.822], [4.739, 2.2, 7.667], [10.146, 8.079, 6.54], [4.772, 8.794, 6.929], [7.015, 7.789, 12.832], [6.522, 4.073, 8.002], [7.016, 1.912, 6.39], [3.622, 9.763, 9.107], [6.17, 6.789, 8.049], [5.308, 8.98, 16.56], [5.922, 2.996, 6.911], [5.887, 7.631, 6.676], [7.44, 1.985, 10.341], [8.675, 8.676, 7.023], [2.152, 0.689, 12.31], [8.685, 10.321, 7.072], [0.493, 1.383, 10.49], [0.257, 4.085, 6.215], [2.465, 3.141, 6.839], [6.368, 2.613, 13.72], [2.119, 8.528, 7.358], [7.323, 1.287, 8.839], [10.026, 3.853, 7.668], [3.101, 0.407, 6.771], [5.366, 3.873, 5.651], [4.615, 6.374, 11.127], [0.922, 7.451, 7.42], [5.323, 2.297, 12.539], [4.002, 3.183, 12.66], [9.201, 5.213, 8.069], [2.757, 4.165, 12.272], [5.303, 5.317, 10.086], [3.167, 1.871, 7.519], [7.318, 8.254, 6.186], [9.759, 2.478, 23.22], [8.404, 9.482, 24.681], [3.154, 5.978, 24.69], [8.404, 5.977, 24.682], [9.772, 5.977, 23.213], [7.103, 4.225, 24.319], [9.772, 9.479, 23.212], [5.815, 6.327, 17.352], [0.804, 5.788, 15.996], [6.614, 8.215, 19.522], [1.857, 7.727, 24.32], [7.109, 7.728, 24.312], [9.569, 6.047, 21.058], [8.346, 0.742, 22.73], [5.954, 2.48, 24.748], [8.462, 1.847, 17.216], [8.313, 7.646, 20.553], [3.096, 4.22, 22.739], [9.305, 4.576, 14.507], [1.849, 0.73, 24.327], [5.187, 2.461, 17.343], [9.479, 0.741, 18.982], [9.431, 7.868, 18.913], [10.43, 2.49, 17.235], [0.263, 9.433, 18.651], [0.702, 2.478, 24.75], [5.625, 4.226, 22.935], [0.462, 2.348, 19.261], [3.136, 4.126, 20.549], [4.52, 5.978, 23.218], [0.376, 4.225, 22.937], [5.964, 5.983, 24.74], [6.241, 5.472, 14.845], [1.832, 2.56, 20.882], [3.108, 7.73, 22.736], [5.624, 0.732, 22.936], [4.508, 2.479, 23.227], [3.84, 9.447, 21.124], [3.044, 0.805, 20.608], [2.104, 5.817, 20.128], [5.965, 9.476, 24.742], [9.168, 9.497, 21.059], [5.635, 7.73, 22.924], [10.073, 4.21, 19.26], [7.102, 0.731, 24.319], [4.378, 2.373, 21.036], [4.519, 9.48, 23.22], [5.726, 9.682, 18.375], [3.145, 2.481, 24.708], [5.525, 6.259, 19.236], [8.346, 4.219, 22.731], [5.198, 7.104, 15.667], [0.712, 5.982, 24.744], [9.665, 2.413, 21.032], [3.153, 9.481, 24.692], [0.118, 10.08, 16.813], [0.376, 0.732, 22.936], [3.095, 0.742, 22.741], [8.447, 4.155, 20.522], [4.329, 6.113, 21.117], [1.851, 4.225, 24.326], [8.396, 2.48, 24.699], [2.842, 3.282, 15.809], [0.386, 7.729, 22.927], [2.42, 3.154, 18.615], [8.359, 7.73, 22.726], [8.313, 0.869, 20.674], [5.782, 2.381, 19.394], [7.694, 2.983, 18.665], [0.712, 9.475, 24.743], [6.662, 0.466, 19.714], [1.37, 8.321, 20.12], [0.742, 1.241, 14.657], [1.344, 7.811, 17.572], [10.31, 6.182, 13.461], [7.086, 2.66, 20.996], [4.838, 4.288, 19.375], [6.305, 10.453, 14.973], [4.09, 7.817, 19.088], [6.178, 8.318, 14.19], [8.346, 7.024, 13.305], [7.434, 4.177, 14.278], [3.358, 2.269, 17.185], [2.686, 0.57, 16.66], [8.131, 0.118, 13.951], [1.044, 8.276, 14.962], [0.388, 6.193, 18.887], [0.712, 3.515, 15.232], [7.519, 4.55, 12.393], [1.427, 10.275, 15.424], [3.031, 7.675, 20.624], [7.1, 0.257, 17.115], [7.846, 2.868, 15.72], [1.483, 0.439, 19.401], [7.246, 5.768, 20.147], [1.657, 4.423, 13.421]]}, "structure_after_r2SCAN": {"cell_angstrom": [10.5, 10.5, 30.0], "elements": "O Si O O O O Si O O O Si O O O Si O O Si O Si O Si O O O Si O Si Si O Si Si O O O O Si O O O O O Si O O O O O Si Si Si Si O O O O O O O O Si O O Si Si Si O O Si O Si O Hf O O O Hf Hf Hf O O O Hf Hf O O O Hf Hf O O Hf O O O O Hf O O Hf Hf Hf O O O O O O Hf O Hf O O O O O Hf O Hf Hf O Hf O Hf O O O O O O Hf O Hf O O O O O Hf Hf O O O O O O Gd O O Gd O O O Ta Ta O O O Gd Gd O Ta Ta O O O O O", "tags": "101011110110010110111010100010111101110000100001001010100100000101101100222222211122122112121111122112221122211121212121212121212211221212111211111111111111111111111111", "positions_angstrom": [[4.876, 0.79, 13.215], [9.276, 6.598, 8.967], [1.674, 9.253, 10.689], [2.996, 5.014, 5.25], [6.05, 2.154, 11.129], [7.638, 9.07, 11.824], [8.718, 4.654, 11.109], [10.24, 9.995, 12.174], [1.563, 6.036, 6.981], [8.472, 6.082, 10.292], [1.019, 0.102, 11.379], [9.256, 2.443, 7.535], [2.486, 1.594, 8.975], [10.22, 4.822, 11.608], [8.118, 1.306, 7.424], [8.334, 1.018, 11.35], [3.756, 7.391, 10.234], [5.619, 5.34, 8.521], [4.085, 9.401, 11.714], [3.26, 8.92, 10.407], [4.753, 0.466, 18.685], [3.418, 9.474, 7.504], [3.115, 9.648, 14.2], [8.483, 7.932, 8.449], [3.606, 6.805, 15.586], [4.455, 5.193, 5.953], [5.246, 6.572, 5.591], [1.819, 4.564, 6.318], [3.553, 10.391, 12.857], [4.248, 5.209, 7.611], [2.034, 7.001, 15.949], [1.475, 2.576, 9.819], [3.592, 5.605, 12.032], [8.294, 3.364, 10.192], [0.328, 7.123, 8.914], [5.929, 6.997, 11.918], [8.621, 10.275, 12.341], [2.29, 3.492, 10.88], [0.644, 3.569, 8.822], [4.739, 2.2, 7.667], [10.146, 8.079, 6.54], [4.772, 8.794, 6.929], [7.166, 7.765, 12.689], [6.522, 4.073, 8.002], [7.016, 1.912, 6.39], [3.622, 9.763, 9.107], [6.17, 6.789, 8.049], [5.577, 8.867, 16.452], [5.922, 2.996, 6.911], [5.887, 7.631, 6.676], [7.489, 1.951, 10.342], [8.675, 8.676, 7.023], [2.273, 0.698, 12.27], [8.685, 10.321, 7.072], [0.555, 1.41, 10.531], [0.257, 4.085, 6.215], [2.465, 3.141, 6.839], [6.522, 2.494, 13.812], [2.119, 8.528, 7.358], [7.323, 1.287, 8.839], [10.026, 3.853, 7.668], [3.101, 0.407, 6.771], [5.366, 3.873, 5.651], [4.683, 6.361, 11.11], [0.922, 7.451, 7.42], [5.432, 2.258, 12.63], [4.15, 3.203, 12.691], [9.201, 5.213, 8.069], [2.891, 4.141, 12.251], [5.327, 5.274, 10.087], [3.167, 1.871, 7.519], [7.318, 8.254, 6.186], [10.314, 2.249, 22.959], [8.959, 9.252, 24.42], [3.708, 5.748, 24.43], [8.959, 5.748, 24.421], [10.327, 5.747, 22.953], [7.657, 3.996, 24.059], [10.326, 9.25, 22.951], [6.34, 6.311, 17.18], [1.334, 5.563, 16.341], [7.132, 7.945, 19.416], [2.412, 7.498, 24.06], [7.664, 7.499, 24.051], [10.091, 5.804, 20.865], [8.9, 0.512, 22.469], [6.509, 2.25, 24.488], [9.153, 1.272, 16.907], [8.86, 7.406, 20.323], [3.65, 3.991, 22.478], [9.578, 4.678, 14.527], [2.404, 0.5, 24.067], [5.525, 2.069, 16.886], [9.976, 0.522, 18.854], [9.953, 7.609, 18.698], [11.016, 2.19, 17.146], [0.673, 9.24, 18.546], [1.256, 2.249, 24.489], [6.179, 3.996, 22.675], [0.971, 2.116, 19.132], [3.733, 3.862, 20.266], [5.074, 5.749, 22.957], [0.931, 3.996, 22.676], [6.519, 5.754, 24.479], [6.582, 5.291, 14.827], [2.393, 2.359, 20.677], [3.663, 7.501, 22.475], [6.178, 0.503, 22.675], [5.062, 2.25, 22.966], [4.414, 9.23, 20.874], [3.597, 0.589, 20.37], [2.718, 5.583, 19.85], [6.52, 9.247, 24.481], [9.74, 9.271, 20.783], [6.189, 7.5, 22.663], [10.581, 3.968, 19.062], [7.657, 0.501, 24.058], [4.938, 2.142, 20.759], [5.074, 9.25, 22.959], [6.131, 9.372, 18.29], [3.7, 2.252, 24.448], [6.086, 6.018, 19.029], [8.901, 3.99, 22.471], [5.559, 7.022, 15.53], [1.267, 5.752, 24.484], [10.169, 2.188, 20.838], [3.708, 9.252, 24.431], [0.071, 9.91, 16.702], [0.93, 0.503, 22.676], [3.649, 0.512, 22.48], [9.003, 3.952, 20.316], [4.917, 5.86, 20.869], [2.406, 3.996, 24.066], [8.951, 2.25, 24.438], [3.06, 2.893, 15.54], [0.941, 7.499, 22.666], [2.96, 2.914, 18.421], [8.914, 7.501, 22.466], [8.74, 0.684, 20.434], [6.339, 2.104, 18.962], [8.209, 2.448, 18.277], [1.266, 9.246, 24.482], [7.031, 0.186, 19.639], [1.897, 8.067, 19.902], [0.837, 0.935, 14.6], [1.815, 7.942, 17.309], [10.501, 6.191, 13.248], [7.604, 2.491, 20.638], [5.427, 4.025, 19.051], [6.48, 10.486, 14.984], [4.64, 7.622, 18.862], [6.402, 8.257, 14.092], [8.514, 6.99, 13.075], [7.775, 3.994, 14.291], [3.663, 1.935, 16.922], [2.796, 0.247, 16.567], [8.292, 0.0, 13.899], [1.203, 7.881, 14.815], [0.95, 5.94, 18.578], [0.855, 3.321, 15.145], [7.778, 4.393, 12.441], [1.525, 9.966, 15.357], [3.563, 7.428, 20.384], [7.508, -0.029, 17.067], [8.605, 2.503, 15.466], [1.955, 0.204, 19.288], [7.85, 5.515, 19.796], [1.768, 4.38, 13.388]]}, "run_times": ["melt and quench of 2 cells with the learned potential PET-MAD, 64 runs (168 atoms): 2,312 to 5,656 s each on 4 vCPUs (AMD EPYC, Intel Xeon).", "r²SCAN relaxation in VASP, 128 runs (168 atoms): 1,260 to 5,704 s each on 16 vCPUs (AMD EPYC, Intel Xeon).", "HSE06 single point in VASP, 4 runs (168 atoms): 2,047 to 4,325 s each on 16 vCPUs (AMD EPYC)."]}